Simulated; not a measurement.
{"formula": "SrCa2V2O8", "space_group": "R-3m", "property": "phonon spectrum", "method": {"name": "harmonic phonons by finite displacements in r²SCAN", "program": "Our DFT code for the forces and phonopy 4.13 for the dynamical matrices, with our own scripts for the force constants, their interpolation and the sums", "known_error": "In our tests of r²SCAN, 11 of 136 crystals with a measured structure had an imaginary mode, and in 7 crystals whose lowest mode was at 20i to 73i cm⁻¹, VASP's lay within 9 cm⁻¹ of it. Those tests had phonopy's usual interpolation, and not this one, which hasn't been tested against measurement. It's least sure for the softest sound waves, which it can make too stiff or too soft, above all in layers, chains or molecules."}, "notes": ["The force constants are from frozen waves at 4 distinct wavevectors, on a superlattice that is at least 11 Å across.", "The LO–TO splitting is from Born charges and ε∞ found by perturbation theory in our DFT code with r²SCAN.", "The optical frequencies at Γ are without the shift of the longitudinal modes.", "The zone's boundary is listed only where a wave doubles the cell.", "A negative frequency is an imaginary one.", "Wavevectors q are in the reciprocal axes of the conventional cell.", "The remaining notes are on the crystal's structure and ground state.", "In our tests on thirteen oxides of pentavalent V, the gap in r²SCAN was from 13% narrower than the measured one to 30% wider, and more often wider."], "caution": "Some of these results are doubtful; see the notes after them.", "structure": {"cell": {"a": 5.526, "c": 19.248}, "sites": [["Sr", "3a", 0, 0, 0], ["Ca", "6c", 0, 0, 0.1989], ["V", "6c", 0, 0, 0.4066], ["O", "6c", 0, 0, 0.3181], ["O", "18h", 0.1658, 0.8342, 0.1039]], "relaxed_in": "r²SCAN", "starting_structure": "a calculated one from the Open Quantum Materials Database"}, "values": {"has_imaginary_modes": true, "most_imaginary_frequency_cm-1": -143, "most_imaginary_at": "Γ", "highest_frequency_cm-1": 966, "optical_frequencies_at_gamma_cm-1": [-143, -36, 29, 29, 73, 73, 89, 89, 166, 166, 184, 193, 209, 209, 212, 212, 266, 270, 335, 335, 355, 355, 388, 393, 393, 406, 406, 457, 802, 802, 809, 809, 851, 854, 891, 894], "highest_longitudinal_frequency_at_gamma_cm-1": 966, "frequencies_at_zone_boundary_cm-1": {"q = (0, 0, 3/2)": [-143, -57, -57, -37, 24, 24, 50, 50, 126, 126, 151, 151, 153, 186, 186, 203, 203, 224, 224, 259, 278, 341, 341, 377, 377, 387, 387, 394, 394, 447, 466, 797, 797, 814, 814, 851, 885, 903, 964], "q = (1/2, 0, 1/2)": [-67, -18, 60, 62, 81, 85, 118, 129, 140, 143, 151, 164, 176, 183, 213, 214, 214, 240, 250, 252, 263, 308, 328, 329, 359, 377, 379, 387, 408, 428, 438, 797, 816, 834, 836, 870, 874, 881, 932], "q = (0, 1/2, 1)": [-47, -42, 16, 68, 82, 102, 108, 112, 133, 142, 165, 166, 181, 187, 217, 218, 223, 229, 251, 254, 261, 317, 344, 349, 350, 353, 381, 394, 398, 405, 440, 799, 816, 825, 853, 871, 881, 894, 923]}, "dispersion_cm-1": {"(ζ, 0, 0)": {"ζ = 0": [-143, -36, 0, 0, 0, 29, 39, 73, 89, 89, 166, 166, 184, 193, 201, 209, 209, 212, 248, 266, 270, 335, 335, 355, 356, 388, 393, 393, 406, 406, 457, 802, 802, 809, 851, 854, 891, 894, 922], "ζ = 3/4*": [-102, -34, 41, 63, 65, 77, 87, 88, 135, 139, 155, 164, 165, 177, 187, 194, 217, 229, 238, 245, 272, 335, 339, 352, 373, 380, 381, 393, 401, 429, 443, 798, 815, 815, 847, 851, 884, 886, 944], "ζ = 3/2": [-47, -42, 16, 68, 82, 102, 108, 112, 133, 142, 165, 166, 181, 187, 217, 218, 223, 229, 251, 254, 261, 317, 344, 349, 350, 353, 381, 394, 398, 405, 440, 799, 816, 825, 853, 871, 881, 894, 923]}, "(ζ, ζ, 0)": {"ζ = 0": [-143, -36, 0, 0, 0, 29, 39, 73, 89, 89, 166, 166, 184, 193, 201, 209, 209, 212, 248, 266, 270, 335, 335, 355, 356, 388, 393, 393, 406, 406, 457, 802, 802, 809, 851, 854, 891, 894, 922], "ζ = 1/3*": [-58, 56, 57, 86, 99, 108, 121, 130, 136, 149, 152, 166, 173, 179, 189, 206, 234, 238, 245, 258, 259, 320, 330, 344, 366, 368, 378, 383, 390, 418, 434, 803, 806, 842, 852, 869, 877, 895, 911], "ζ = 1/2": [-47, -42, 16, 68, 82, 102, 108, 112, 133, 142, 165, 166, 181, 187, 217, 218, 223, 229, 251, 254, 261, 317, 344, 349, 350, 353, 381, 394, 398, 405, 440, 799, 816, 825, 853, 871, 881, 894, 923]}, "(0, 0, ζ)": {"ζ = 0": [-143, -36, 0, 0, 0, 29, 29, 73, 73, 89, 89, 166, 166, 184, 197, 209, 209, 212, 212, 266, 328, 335, 335, 355, 355, 393, 393, 406, 406, 441, 457, 802, 802, 809, 809, 854, 887, 894, 966], "ζ = 3/4*": [-143, -37, -35, -35, 31, 31, 49, 49, 98, 110, 110, 162, 162, 179, 193, 193, 221, 221, 222, 251, 311, 338, 338, 364, 364, 391, 391, 401, 401, 443, 463, 799, 799, 812, 812, 852, 886, 898, 965], "ζ = 3/2": [-143, -57, -57, -37, 24, 24, 50, 50, 126, 126, 151, 151, 153, 186, 186, 203, 203, 224, 224, 259, 278, 341, 341, 377, 377, 387, 387, 394, 394, 447, 466, 797, 797, 814, 814, 851, 885, 903, 964]}}, "density_of_states": {"bin_width_cm-1": 50, "percent_of_modes": [3, 9, 10, 12, 11, 5, 7, 13, 6, 0, 0, 0, 0, 0, 0, 1, 8, 9, 2, 0], "percent_imaginary": 4.4}, "mean_frequency_cm-1": null, "zero_point_energy_meV_per_atom": null, "vibrational_entropy_J_per_K_mol_atoms": null, "isochoric_heat_capacity_J_per_K_mol_atoms": null}, "ground_state": {"method": "r²SCAN", "program": "our DFT code", "energy_above_hull_meV_per_atom": 1, "magnetic_order": "none"}, "notes_on_the_results": {"notes": ["For the interpolation, each force constant, apart from the dipoles' part, which is summed by Ewald's method, is shared among its pair's periodic images, with weights that fall as the seventh power of their distance, and the shares are then adjusted to meet Born and Huang's conditions of rotational invariance and zero stress. That leaves the modes at the superlattice's own wavevectors as they were calculated.", "There are imaginary modes at 4 of the 4 wavevectors that were calculated. The lowest calculated mode is 143i cm⁻¹ at Γ. It has 100% of its kinetic energy on O, and moves the atoms mostly perpendicular to c. O moves furthest. So the crystal would distort at 0 K, unless zero-point motion prevents it. Heat can make such a structure stable, which harmonic phonons can't show.", "The sums over the modes don't count as values, since they need every mode to be real. With every imaginary mode, which is 4.4% of all, taken as a real one of the same size, the sums over the zone give a mean frequency of 353 cm⁻¹, a zero-point energy of 65.6 meV per atom, and at 298 K an entropy of 24.5 and a heat capacity of 19.1 J/(K·mol of atoms). The lowest gap in the spectrum runs from 466 to 797 cm⁻¹.", "The dispersion's lines are in the reciprocal axes of the conventional cell, and run from Γ up to the wave that doubles the primitive cell. A point with * is interpolated, which is least sure for the lowest branches, and can make a real mode imaginary, or an imaginary one real. At ζ = 0 the longitudinal modes have their shift for that direction."]}, "run_times": {"this_property": ["Our DFT code, r²SCAN single point, 45 runs: from 11 s (13 atoms, 4×4×4 k-mesh) to 53 s (26 atoms, 32 k-points) on 4 vCPUs, summing to 25 min.", "Our DFT code, r²SCAN DFPT permittivity and Born charges with their ground state (13 atoms, 4×4×4 k-mesh, further k-points of its own for the field's response): 10 s on 16 vCPUs (Intel Xeon).", "phonopy, phonon spectrum and thermal properties from given force constants (13 atoms): 9 s on 4 vCPUs (Intel Xeon).", "phonopy, phonon spectrum and thermal properties from given force constants (13 atoms): 30 s on 1 vCPU (Intel Xeon).", "phonopy, phonon density of states from given force constants (13 atoms): 11 s on 1 vCPU (Intel Xeon).", "phonopy, phonon dispersion from given force constants (13 atoms): 1 s on 1 vCPU (Intel Xeon).", "Together these used 1.7 vCPU-hours."]}}